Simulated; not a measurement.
{"formula": "Ag2BiO3", "space_group": "Pnn2", "property": "point defect", "of": {"defect": "Bi vacancy", "site_is_one_of": [["Bi", "2a", 0, 0, 0.6459], ["Bi", "2b", 0, 0.5, 0.3554]]}, "method": {"name": "r²SCAN supercell at one k-point, searched from several starting structures in PBEsol, corrected for its size, and set against HSE06's band edges", "program": "VASP 6.6.1, with our DFT code for the band edges and the permittivity, and pydefect 0.10.1 for the correction"}, "notes": ["Charges from +3 to −1 were calculated, in a supercell of 96 atoms whose images lie 12.1 Å apart. There, at one mean-value k-point, away from Γ, VASP relaxed eleven defect structures with PBEsol, and then, with r²SCAN, the best at each charge that the defect held. A relaxation stops, often at its first step in the second functional, once it is predicted to gain under 4 meV more in the first or 8 meV in the second, and that gain is counted. One that runs out of steps may have up to 50 meV left. The size correction (after Kumagai and Oba) uses a static permittivity of 20 to 23 by axis.", "The band edges are HSE06's, by our DFT code, 1.6 eV apart. Aligned by the mean electrostatic potential, HSE06's valence-band top lies 0.46 eV below r²SCAN's, and its conduction-band bottom 0.18 eV above r²SCAN's, whose gap is 0.94 eV with the supercell's settings. These values leave out spin–orbit coupling, which narrows the ground state's gap by 0.04 eV. Unless it is said below, a deep level stays put while those edges move, so its depth changes by that edge's shift.", "The remaining notes are on the crystal's structure and ground state.", "r²SCAN puts Cu's and Ag's filled d levels too high, so such a compound's gap is typically 0.8 to 1.5 eV too narrow, and can close."], "caution": "Some of these results are doubtful; see the notes after them.", "values": {"stable_charges": null, "transition_levels": null, "formation_energy_with_fermi_level_at_valence_band_top_eV": null, "formation_energy_with_fermi_level_in_mid_gap_eV": null}, "structure": {"cell": {"a": 6.041, "b": 6.302, "c": 9.595}, "sites": [["Ag", "4c", 0.0278, 0.2532, 0], ["Ag", "4c", 0.2467, 0.0011, 0.2569], ["Bi", "2a", 0, 0, 0.6459], ["Bi", "2b", 0, 0.5, 0.3554], ["O", "4c", 0.1085, 0.7139, 0.5075], ["O", "4c", 0.1738, 0.6844, 0.1968], ["O", "4c", 0.1969, 0.8214, 0.8186]], "relaxed_in": "r²SCAN", "starting_structure": "a measured one from the Crystallography Open Database"}, "ground_state": {"method": "r²SCAN", "program": "our DFT code", "energy_above_hull_meV_per_atom": 0, "magnetic_order": "none"}, "notes_on_the_results": {"notes": ["The defect's levels aren't settled, since at a charge of +1 and −1 the whole cell rearranged. Started from the same rearrangement, the perfect supercell gains nothing that matters in PBEsol, so the rearrangement is the defect's own, and reaches too far for this cell.", "These further numbers aren't settled. States at a charge of +1 and −1 aren't counted, since the whole cell rearranged. If they are counted, then by r²SCAN's own states, at +1 and −1, (+1/−1) lies 0.01 eV above the valence-band top. A carrier in a wide orbital is counted from its band edge there, and moves with it from r²SCAN to HSE06. The energy of so spread a hole depends on the cell. At its one k-point, the perfect crystal's highest filled level lies 0.12 eV below the valence-band top. The formation energy in mid-gap is then 3.77 eV, under the conditions of growth that favour the defect most."], "on_the_method": {"known_error": "This sort of defect wasn't checked systematically, but donors' levels deeper than 0.1 eV were 0.4 eV from measured ones on average, and anion vacancies' 0.6 eV; formation energies were 0.5 eV off for Schottky and Frenkel pairs, nearly all in halides, and a like calculation of neutral oxygen vacancies was 0.8 eV off."}}, "run_times": {"this_property": ["Our DFT code, r²SCAN single point (24 atoms, 24 k-points): 17 s on 4 vCPUs (AMD EPYC).", "Our DFT code, HSE06 single point with band energies (24 atoms, 54 k-points, bands at 4 k-points): 5.7 min on 16 vCPUs (AMD EPYC).", "Our DFT code, r²SCAN single point with band energies (24 atoms, 75 k-points, bands at 4 k-points): 41 s on 4 vCPUs (AMD EPYC).", "Our DFT code, r²SCAN DFPT Γ-point phonons, permittivity and Born charges with their ground state (24 atoms, 72 k-points, further k-points of its own for the field's response): 3.7 min on 16 vCPUs (AMD EPYC).", "pydefect, finite-size charge corrections, 14 runs: 2 to 3 s each on 4 vCPUs, summing to 36 s.", "Its runs, timed or not, include those on the perfect crystal, and any on an element, but not those behind its hull of competing phases."]}}